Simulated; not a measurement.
{"material": "amorphous Hf₈₇Zr₁₃ oxide", "family": "amorphous high-κ oxides", "design": {"base": "Hf", "second": "Zr", "second_percent": 13, "third": null, "third_percent": 0, "fourth": null, "fourth_percent": 0, "nitrogen": 0}, "nominal_atomic_percent": {"Hf": 29.0, "O": 66.67, "Zr": 4.33}, "method": "One cell of this glass, which learned potentials quenched from the melt and DFT then relaxed. One cell's values scatter about the glass's. Springs kept the hot anions from pairing. So fast a quench leaves more disorder than a real glass has, and the composition may really crystallise or unmix. VASP then calculated the cells in r²SCAN+rVV10 at one k-point, without spin. A cell counts as relaxed if no force is over 0.15 eV/Å. A learned potential proposes how the ions follow a strain or a field, and directions in which it slides are pinned. That can leave one cell's modulus a fifth too high. The moduli are Voigt's averages, an upper bound. Neighbours are counted within 1.32 times the cation's usual distance to its three nearest anions, and their means are over the cations. The mean bond length averages each kind of bond's median. The formation energy is from the elements' crystals and molecules, whose runs had their own cutoff and k-meshes, with no correction. The electrons' responses are plain r²SCAN's. The spectrum is of independent electrons on a finer mesh, with the empty bands raised by HSE06's shift. Tauc's line is fitted where α is 30,000 to 200,000 per cm, and no gap is given where it ends well below the cells' lowest transitions. The index is at 633 nm, from ε∞ in a finite field, with that spectrum's dispersion.", "check_against_measurements": {"summary": "Against measurements on dense films and bulk glasses of oxides and oxynitrides, this method's mean error, and its root-mean-square error in a change, were: density 1% low and 5% (45 cases); Young's modulus 18% low and 21% (29 cases); index 1% high and 3% (34 cases); dielectric constant κ 3% low and 37% (76 cases); Tauc gap 13% low and 23% (31 cases, and 1 with no value). Over amorphous materials of all sorts, they were 1% high and 2% for 50 bond lengths, and 1% high and 13% for 53 coordination numbers. No formation energy or thermal conductivity was compared.", "properties": {"density": {"bar": "met", "least_change_taken_as_resolved": "12%"}, "Young's modulus": {"bar": "missed, with an error in a change of 21% (23% among films), against a bar of 11% and 64% for predicting no change", "least_change_taken_as_resolved": "26%"}, "refractive index": {"bar": "missed, with an error in a change of 4.1% among films, against a bar of 3.5% and 19% for predicting no change", "least_change_taken_as_resolved": "7%"}, "dielectric constant κ": {"bar": "missed, with an error in a change of 37% (45% among films), against a bar of 15% and 90% for predicting no change", "least_change_taken_as_resolved": "57%"}, "Tauc gap": {"bar": "missed, with an error in a change of 23%, against a bar of 9% and 39% for predicting no change", "least_change_taken_as_resolved": "26%"}, "mean bond length": {"bar": "missed, with an error in a change of 2.7% among films, against a bar of 2% and 22% for predicting no change", "least_change_taken_as_resolved": "4%"}, "mean coordination number": {"bar": "missed, with an error in a change of 13% (15% among films), against a bar of 10% and 69% for predicting no change", "least_change_taken_as_resolved": "17%"}}}, "atoms_in_the_cell": {"Hf": 29, "O": 66, "Zr": 4}, "density_g_per_cm3": 8.688, "youngs_modulus_gpa": 114.06, "mean_coordination": 6.182, "mean_bond_length_angstrom": 2.105, "formation_energy_ev_per_atom": -3.697, "static_dielectric_constant": 17.261, "refractive_index": 2.075, "tauc_gap_ev": 5.438, "bulk_modulus_gpa": 99.908, "shear_modulus_gpa": 43.544, "electronic_dielectric_constant": 4.178, "hse06_gap_between_levels_at_gamma_ev": 5.313, "failures": [], "structure_from_the_learned_potential": {"cubic_cell_side_angstrom": 10.819, "positions_angstrom": {"Hf": [[10.174, 9.742, 10.418], [10.108, 2.859, 5.683], [6.35, 4.27, 5.674], [10.174, 0.459, 2.354], [4.488, 7.245, 0.658], [0.433, 7.581, 5.338], [2.918, 5.414, 4.388], [1.67, 1.227, 10.091], [10.783, 5.104, 3.12], [1.972, 7.57, 9.178], [2.377, 0.797, 3.987], [4.894, 7.07, 7.806], [5.67, 1.072, 5.107], [4.499, 4.155, 9.284], [10.33, 5.824, 10.631], [8.511, 10.318, 5.534], [2.645, 4.38, 1.357], [9.424, 8.142, 2.625], [5.89, 9.38, 2.765], [8.315, 2.72, 0.098], [0.775, 0.093, 7.06], [4.35, 1.483, 0.914], [7.254, 7.179, 4.989], [3.194, 2.423, 6.798], [3.695, 8.996, 5.088], [6.039, 4.422, 2.625], [7.023, 10.0, 10.592], [8.665, 4.585, 8.131], [3.825, 10.238, 8.402]], "O": [[5.247, 3.364, 7.242], [3.675, 5.356, 10.699], [5.689, 5.735, 9.007], [8.351, 6.208, 6.849], [7.377, 3.313, 8.956], [5.892, 0.226, 1.335], [0.351, 6.97, 7.3], [3.282, 0.133, 10.387], [8.714, 9.83, 1.076], [8.496, 9.204, 9.279], [5.834, 6.228, 6.244], [9.762, 3.703, 3.957], [0.555, 7.186, 3.249], [7.785, 1.023, 9.945], [9.362, 7.314, 4.573], [7.478, 8.131, 3.084], [1.826, 4.129, 3.283], [1.929, 9.328, 8.244], [5.45, 8.17, 4.466], [2.385, 1.043, 8.185], [0.49, 1.344, 3.675], [0.63, 4.743, 1.197], [1.987, 9.547, 3.748], [4.391, 3.323, 1.874], [1.097, 5.664, 9.394], [2.787, 4.324, 6.055], [2.353, 7.772, 0.29], [10.39, 9.242, 6.454], [9.578, 9.925, 3.792], [9.522, 6.326, 1.667], [2.746, 3.709, 8.406], [0.349, 0.544, 0.585], [4.513, 8.93, 6.929], [5.747, 10.517, 9.115], [5.045, 2.318, 9.874], [7.789, 8.678, 6.447], [2.56, 7.33, 5.121], [7.163, 0.799, 6.563], [10.782, 7.951, 9.818], [6.994, 3.64, 1.092], [7.26, 5.337, 4.129], [2.512, 2.758, 0.134], [5.63, 6.048, 1.709], [4.502, 10.559, 4.031], [9.785, 0.937, 6.188], [3.75, 2.015, 4.893], [0.688, 5.514, 5.199], [4.681, 0.906, 7.108], [9.065, 1.883, 1.717], [7.014, 10.64, 4.16], [2.94, 0.915, 2.135], [3.052, 6.423, 7.787], [10.478, 3.969, 7.403], [4.747, 4.778, 4.279], [6.132, 8.5, 0.706], [9.626, 4.008, 10.063], [8.864, 6.305, 9.274], [6.346, 2.747, 4.317], [4.054, 8.621, 2.163], [2.45, 10.507, 5.929], [0.177, 9.074, 1.529], [1.207, 2.075, 6.197], [0.025, 0.269, 8.963], [8.174, 3.541, 6.357], [4.166, 8.188, 9.43], [2.96, 6.261, 2.352]], "Zr": [[9.182, 7.783, 7.852], [1.994, 8.224, 2.215], [1.404, 5.066, 7.373], [6.419, 1.567, 8.338]]}}, "structure_relaxed_by_dft": {"cubic_cell_side_angstrom": 10.803, "positions_angstrom": {"Hf": [[10.15, 9.733, 10.404], [10.11, 2.848, 5.649], [6.35, 4.261, 5.668], [10.164, 0.453, 2.348], [4.47, 7.218, 0.672], [0.431, 7.579, 5.323], [2.925, 5.405, 4.377], [1.661, 1.236, 10.067], [10.766, 5.109, 3.115], [1.978, 7.566, 9.162], [2.365, 0.819, 3.996], [4.899, 7.081, 7.796], [5.664, 1.064, 5.103], [4.515, 4.159, 9.268], [10.326, 5.819, 10.621], [8.497, 10.302, 5.533], [2.647, 4.368, 1.355], [9.397, 8.138, 2.617], [5.877, 9.366, 2.761], [8.304, 2.709, 0.087], [0.769, 0.096, 7.043], [4.337, 1.479, 0.906], [7.244, 7.167, 4.982], [3.199, 2.429, 6.795], [3.686, 8.99, 5.067], [6.042, 4.401, 2.628], [7.001, 9.977, 10.58], [8.675, 4.562, 8.118], [3.81, 10.233, 8.379]], "O": [[5.244, 3.363, 7.241], [3.67, 5.356, 10.678], [5.698, 5.751, 9.005], [8.35, 6.188, 6.835], [7.366, 3.309, 8.952], [5.876, 0.221, 1.337], [0.366, 6.963, 7.287], [3.267, 0.136, 10.377], [8.689, 9.813, 1.08], [8.467, 9.166, 9.277], [5.823, 6.214, 6.234], [9.735, 3.709, 3.935], [0.545, 7.186, 3.239], [7.777, 1.004, 9.928], [9.35, 7.301, 4.563], [7.458, 8.112, 3.078], [1.834, 4.12, 3.278], [1.914, 9.325, 8.23], [5.449, 8.166, 4.479], [2.374, 1.047, 8.17], [0.464, 1.362, 3.689], [0.64, 4.743, 1.191], [1.964, 9.561, 3.748], [4.389, 3.315, 1.873], [1.108, 5.658, 9.383], [2.791, 4.323, 6.049], [2.335, 7.757, 0.302], [10.371, 9.226, 6.434], [9.561, 9.907, 3.787], [9.509, 6.318, 1.663], [2.75, 3.701, 8.409], [0.34, 0.555, 0.575], [4.497, 8.924, 6.914], [5.73, 10.487, 9.101], [5.036, 2.31, 9.858], [7.773, 8.66, 6.445], [2.548, 7.328, 5.09], [7.158, 0.791, 6.555], [10.767, 7.944, 9.796], [6.972, 3.625, 1.072], [7.256, 5.324, 4.127], [2.514, 2.754, 0.135], [5.618, 6.035, 1.723], [4.486, 10.553, 4.021], [9.775, 0.936, 6.173], [3.759, 2.015, 4.893], [0.69, 5.508, 5.177], [4.677, 0.908, 7.103], [9.025, 1.856, 1.713], [7.002, 10.617, 4.154], [2.923, 0.93, 2.141], [3.062, 6.418, 7.765], [10.487, 3.94, 7.385], [4.749, 4.762, 4.277], [6.105, 8.483, 0.714], [9.627, 3.994, 10.051], [8.866, 6.282, 9.256], [6.345, 2.735, 4.31], [4.041, 8.602, 2.191], [2.456, 10.491, 5.933], [0.166, 9.084, 1.525], [1.225, 2.065, 6.164], [0.014, 0.263, 8.941], [8.177, 3.525, 6.346], [4.134, 8.182, 9.416], [2.96, 6.253, 2.347]], "Zr": [[9.179, 7.768, 7.847], [1.987, 8.223, 2.22], [1.41, 5.057, 7.373], [6.415, 1.557, 8.335]]}}, "run_times": ["melt and quench on the learned potential PET-MAD-S 1.6 (with VASP's single points, to correct its pressure), 6 runs (99 to 102 atoms): 4,209 to 8,141 s each on 4 vCPUs (AMD EPYC, Intel Xeon).", "r²SCAN+rVV10 relaxation in VASP, 6 runs (99 to 102 atoms): 254 to 940 s each on 16 vCPUs (AMD EPYC, Intel Xeon).", "r²SCAN response to a field in VASP, 4 runs (99 to 102 atoms): 921 to 1,186 s each on 16 vCPUs (AMD EPYC, Intel Xeon).", "r²SCAN+rVV10 force constants in VASP, 4 runs (99 to 102 atoms): 488 to 1,059 s each on 16 vCPUs (AMD EPYC, Intel Xeon).", "r²SCAN+rVV10 elastic constants in VASP, 6 runs (99 to 102 atoms): 824 to 1,616 s each on 16 vCPUs (AMD EPYC, Intel Xeon).", "HSE06 levels in VASP, 4 runs (99 to 102 atoms): 226 to 343 s each on 16 vCPUs (AMD EPYC).", "r²SCAN optical spectrum in VASP, 4 runs (99 to 102 atoms): 617 to 1,105 s each on 16 vCPUs (AMD EPYC, Intel Xeon)."]}